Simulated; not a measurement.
{"material": "amorphous Ga₀.₇Zr₀.₃O₁.₆₅ on Si", "family": "amorphous insulators on silicon, germanium and other cubic channels", "design": {"channel": "Si", "host": "Ga", "guest": "Zr", "share": 0.3, "nitrogen": 0}, "what": "band alignment of amorphous Ga₀.₇Zr₀.₃O₁.₆₅ and Si(001), as the mean of 10 stacks", "method": "A stack is periodic, with two abrupt interfaces on Si(001), and has no native oxide, interlayer, hydrogen or fixed charge. The insulator has just enough extra anions to take the electrons of the faces' cut bonds. The insulator was melted and quenched between the faces by the learned potential PET-MAD, with every mass set to 25 u, under restraints that keep the channel whole, its back bonds free of anions, the anions apart and the film unpolarised. Then r²SCAN relaxed it for up to about eight steps at one k-point, with the channel's inner planes held, and lined up the two sides by the potentials at their atoms. The insulator's edges are medians over 6 cells of the glass alone, which PET-MAD quenched and r²SCAN relaxed. They are from PBE0 with 1/ε∞ of exact exchange, in one snapshot of PET-MAD's zero-point and 300 K vibrations. The channel's edges are HSE06's at r²SCAN's lattice, with the valence edge raised as spin–orbit coupling raises r²SCAN's. The code is our DFT code, but for the channel's lattice and spin–orbit shift and the glass's ε∞, which are VASP's. The optical permittivity is from r²SCAN in VASP.", "check_against_measurements": {"summary": "This method failed its check, against internal photoemission from one group on 12 channels and photoemission from seven groups on silicon. Between channels, a change in the insulator's conduction edge over the channel's valence edge was 0.68 eV off (root mean square), where 0.5 was allowed and predicting no change gives 0.70. A change of insulator was 0.69 eV off for electrons, against 0.64, and 0.87 for holes, against 0.92. Without silica, both were about twice as far off as predicting no change. Against internal photoemission, the conduction edges of insulators other than silica lay 0.5 eV too low on silicon, on average, and 0.5 eV too high on germanium. Barriers for holes were 0.7 eV too high on average, and Al₂O₃'s and HfO₂'s on silicon 0.9 to 2.3 eV too high. Nine of the alloy channels weren't compared, SiGe among them. The channel's gap, which the barrier for electrons subtracts, is unchecked, as are the density, the permittivity and the bonds.", "properties": {}}, "caveats": ["The potential feels no long-range field, and it sets where the ions near the interface end up, and so the interface's dipole. Melting eight pairs again in r²SCAN moved their mean barriers by up to 0.7 eV, and the standard errors leave that out.", "A stack has a gap if r²SCAN gives it over 0.3 eV at its one k-point. The others are averaged in, and the mean is unsound if they are the majority.", "By our own rule, a cell is partly crystallised if its cations' strongest Bragg peak is over half a perfect crystal's. Glassy ones have 0.15 to 0.4 of it, and some lie between.", "The hybrid's gaps of these glasses can miss those of real films by about 2 eV either way. Silica's is 9.9 eV against a measured 8.9 (Afanas'ev and Stesmans, 2000)."], "percent_of_stacks_with_a_gap": 60.0, "channel_gap_ev": 1.117, "values": {"electron_barrier_ev": 0.064, "hole_barrier_ev": 4.121, "insulator_gap_ev": 5.302, "density_g_cm3": 5.036, "optical_permittivity": 3.7}, "standard_errors_of_sampling": {"electron_barrier_ev": 0.122, "hole_barrier_ev": 0.116, "insulator_gap_ev": 0.097, "density_g_cm3": 0.093, "optical_permittivity": 0.071}, "standard_deviation_between_stacks_ev": 0.337, "with_the_glass_edges_from": {"r2scan": {"electron_barrier_ev": -0.603, "hole_barrier_ev": 2.971}, "hse06": {"electron_barrier_ev": -0.258, "hole_barrier_ev": 3.736}, "dielectric_dependent_pbe0_at_rest": {"electron_barrier_ev": 0.152, "hole_barrier_ev": 4.303}}, "partly_crystallised_but_counted_with_the_rest": {"stacks": "0 of 10", "cells_of_the_glass": "0 of 6"}, "definitions": "The barrier for holes is the channel's valence edge less the insulator's, and that for electrons is the insulator's conduction edge less the channel's. By our own rule, the glass's valence edge passes over one filled level for every 20 anions, which in oxides usually puts it 0.2 to 0.7 eV under the highest, and with nitrogen can put it further. Its conduction edge passes over up to as many empty levels that are spread over fewer than ten atoms.", "run_times": ["r²SCAN and HSE06 on the channel's crystal in our DFT code (8 atoms): 26 s on 16 vCPUs (Intel Xeon).", "melt, quench and vibrations of the glass with PET-MAD, 6 runs (114 atoms): 2,698 to 2,878 s each on 4 vCPUs (AMD EPYC).", "r²SCAN relaxation of the glass in our DFT code, 6 runs (114 atoms): 90 to 799 s each on 16 vCPUs (AMD EPYC, Intel Xeon).", "levels of the glass in our DFT code, once with HSE06 and twice with dielectric-dependent PBE0, 6 runs (114 atoms): 331 to 737 s each on 16 vCPUs (AMD EPYC, Intel Xeon).", "melt and quench of the insulator on the channel with PET-MAD, 10 runs (226 atoms): 751 to 1,454 s each on 16 vCPUs (AMD EPYC, Intel Xeon).", "r²SCAN relaxation of the stack in our DFT code, 10 runs (226 atoms): 210 to 406 s each on 16 vCPUs (AMD EPYC, Intel Xeon)."]}